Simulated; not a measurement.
{"formula": "Zr2RhAu", "space_group": "P4/mmm", "property": "Bader charges", "method": {"name": "r²SCAN, with Bader's analysis of the density", "program": "our DFT code", "known_error": "In our tests on over 100 crystals, our DFT code's and VASP's mean charges of an element differed by 0.01 e in the median, and by about 0.3 e at most, in perchlorates, where our DFT code's match a calculation with all the electrons."}, "notes": ["A Bader charge is not an oxidation state: in a salt it's usually smaller, and in an alloy it also counts how the atoms share the space.", "Our own script averages the atoms' charges, and gives any maximum of the density on a bond between two like atoms of a non-metal or metalloid to those atoms.", "Electrons between the atoms, as in an electride, count as an atom's unless the density has a maximum there.", "The values leave out spin–orbit coupling."], "caution": "The crystal's structure or ground state is in some doubt; see the notes after the results.", "values": {"mean_charges_e": {"Zr": 1.5, "Rh": -1.59, "Au": -1.41}, "mean_basin_volumes_Å3": {"Zr": 14.3, "Rh": 21.8, "Au": 24.4}}, "structure": {"cell": {"a": 3.167, "c": 7.456}, "sites": [["Zr", "2g", 0, 0, 0.2333], ["Rh", "1c", 0.5, 0.5, 0], ["Au", "1d", 0.5, 0.5, 0.5]], "relaxed_in": "r²SCAN", "starting_structure": "a calculated one from the Alexandria database"}, "ground_state": {"method": "r²SCAN", "program": "our DFT code", "energy_above_hull_meV_per_atom": 98, "magnetic_order": "antiferromagnetic", "kind_of_order_is_decided_in_this_method": false}, "notes_on_the_results": {"notes": ["The remaining notes are on the crystal's structure and ground state.", "The magnetic order is undecided, since the lowest states are too close to rank with confidence. Only some starts reach its moments, and DFT often gives such a metal moments that the real one lacks, so this one's may not be real."]}, "run_times": {"this_property": ["Our DFT code, r²SCAN single point with Bader charges (4 atoms, 2,700 k-points, spin-polarised): 2.5 min on 4 vCPUs (Intel Xeon)."]}}